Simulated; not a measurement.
{"formula": "LaRhPtAs2", "space_group": "P4/nmm", "property": "electric field gradients and quadrupole couplings", "method": {"name": "r²SCAN", "program": "dft", "known_error": "In our tests on 74 crystals, none a known magnet or with a U, 83 quadrupole couplings lay typically 10% from the measured ones, but small ones can be far off, and in four salts with nearly degenerate d orbitals Fe's Mössbauer splittings were mostly 1.6 to 3 times too large."}, "notes": ["The gradients are for atoms at rest. Vzz is the tensor's principal value of largest size. A coupling is the size of eQVzz/h, for the isotope's tabulated quadrupole moment Q (Stone, IAEA, INDC(NDS)-0833, 2021). A site's number counts its element's sites in the structure's order.", "Spin–orbit coupling is left out, which can move the gradients at and beside Pt. In our tests it moved some heavy elements' by next to nothing, and Bi's in Bi₂Se₃ by over half.", "The gradients are those of the magnetic state, whose order, uneven filling of the orbitals or slight distortion can give a site a gradient or an asymmetry that the structure's symmetry forbids. Where it makes a site's atoms differ, the largest is given. An NQR line leaves out the hyperfine field of that order, which would split it.", "The remaining notes are on the crystal's structure and ground state.", "The magnetic orders were compared without spin–orbit coupling, which is strong on Rh, and can change which is lowest.", "r²SCAN can give a metal moments that are too large, or that the real one lacks, and can choose the wrong order."], "caution": "Some of these results are doubtful; see the notes after them.", "values": {"sites": {"La": {"Vzz_1e21_V_per_m2": 0.91, "asymmetry": 0.0, "isotope": "139La", "quadrupole_coupling_size_MHz": 4.51, "highest_NQR_line_MHz": 0.967}, "Pt": {"Vzz_1e21_V_per_m2": null}, "Rh": {"Vzz_1e21_V_per_m2": -6.91, "asymmetry": 0.0}, "As1": {"Vzz_1e21_V_per_m2": -6.26, "asymmetry": 0.0, "Vzz_axis": "along c", "isotope": "75As", "quadrupole_coupling_size_MHz": 47.0, "highest_NQR_line_MHz": 23.5}, "As2": {"Vzz_1e21_V_per_m2": 2.36, "asymmetry": 0.0, "Vzz_axis": "along c (towards a neighbouring Pt)", "isotope": "75As", "quadrupole_coupling_size_MHz": 17.8, "highest_NQR_line_MHz": 8.89}}}, "structure": {"origin_choice": 2, "cell": {"a": 4.378, "c": 10.049}, "sites": [["La", "2c", 0.25, 0.25, 0.2465], ["Pt", "2c", 0.25, 0.25, 0.6226], ["Rh", "2a", 0.75, 0.25, 0], ["As", "2b", 0.75, 0.25, 0.5], ["As", "2c", 0.25, 0.25, 0.8713]], "relaxed_in": "r²SCAN", "starting_structure": "a guess, made by putting other elements into a known structure and scaling its cell"}, "ground_state": {"method": "r²SCAN", "program": "dft", "energy_above_hull_meV_per_atom": 58, "magnetic_order": "antiferromagnetic", "kind_of_order_is_decided_in_this_method": false}, "notes_on_the_results": {"notes": ["In 10²¹ V/m², Vzz comes out as −3.85 (asymmetry 0.00) at Pt. That isn't given as a value, since it's what is left of large parts that cancel, on which our codes have disagreed.", "By Löwdin's projections, As1's p orbital along the axis of Vzz holds 1.25 electrons, and the two across it 1.13 each on average; As2's p orbital along the axis of Vzz holds 1.19 electrons, and the two across it 1.21 each on average. These counts move charge from anions to cations, so they compare only between sites with like neighbours, and to about 0.03 electron. In our tests an imbalance of under 0.2 electron followed the gradient poorly.", "At La and Rh, a coarser mesh of k-points may change the gradient by up to a quarter, or by 0.04 × 10²¹ V/m² where it is small.", "The remaining notes are on the crystal's structure and ground state.", "The magnetic order is undecided, since the lowest states are too close to rank with confidence."]}, "run_times": {"this_property": ["r²SCAN single point with electric field gradients, 2 runs (20 atoms, spin-polarised): 33 s (256 k-points) and 41 s (484 k-points) on 16 vCPUs.", "r²SCAN single point (20 atoms, 256 k-points, spin-polarised): 40 s on 16 vCPUs (AMD EPYC).", "Together these used 30 vCPU-minutes."]}}